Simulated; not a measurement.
{"film": "amorphous TeO₂", "gas": "H₂O", "bond": "Te–O", "reaction": "Te–O + H₂O → Te–OH + H–O", "method": "Plane-wave PAW DFT in VASP 6.6.1, at Γ, in fixed periodic cells with one molecule and no spin. The learned potential PET-MAD, with D3(BJ), proposed paths from each bond's roomiest sides, chose the bonds that DFT repeats, and chose the optimiser's steps. r²SCAN+rVV10 converged every minimum and saddle on its own forces at 400 eV, and relaxed down both sides of each saddle. Vibrations, and the energies that an outcome or a doubt quotes, are also at those settings. The other energies are single points at those structures, at 600 eV and with harder PAW datasets for most non-metals, in r²SCAN+rVV10, r²SCAN, rev-vdW-DF2 and PBE0-D3(BJ), of which the last three may prefer other structures. The top and the products were also tried as a triplet and with opposed spins, in r²SCAN+rVV10.", "cells": "The film is modelled by 6 periodic cells, with no surface, which were chosen from 8 for a low energy and a wide gap. First the learned potential PET-MAD-S 1.6 quenched them from the melt at a median of about 50 K/ps, with springs to keep hot anions from pairing. r²SCAN, in an earlier build of our DFT code, then aged each by keeping whichever of over 100 local disturbances lowered it, and r²SCAN+rVV10 relaxed it to zero stress. This record uses 2 of them, with their atoms relaxed again in VASP.", "atoms_in_a_cell": {"O": 68, "Te": 34}, "check_against_measurements": "These reactions missed our check against the literature, which is thin, and covers only H₂O and H₂ at Si–O, Ge–O, Si–Si and Si–N. With zero-point energies, r²SCAN+rVV10's lowest energies of reaction were 0.5 to 1.6 eV under four measured enthalpies, in silica, a sodium silicate and amorphous silicon, with one sign right. That mean error of 1.1 eV, or 530% of their size, misses both our first mark of 35% and the looser 0.3 eV that replaced it. Looking afterwards, we found each measured value between our lowest and typical ones, so these quickly made cells' most strained bonds are probably weaker than those that such measurements see. Only two of three measured orders were right, as H₂ came out harder to free from silicon than from its nitride. Two barriers met their mark of 25% on average, which says little: H₂'s release from silicon was 36% too high, and SiO₂'s typical barrier for H₂O matched a value that a model only extrapolates from the growth of cracks.", "known_errors": "In 14 such reactions of small molecules, all four functionals put the top too low against CCSD(T), by 0.16 to 0.23 eV on average (12 to 18%). So their agreement doesn't bound the error, and a rate may be 10³ to 10⁴ times too high at 25 °C, though tunnelling would raise the true one. Their energies of reaction were 0.03 to 0.05 eV off (4 to 8%). At 26 bonds in films, none of them a sulphide or selenide, our second DFT code agreed in r²SCAN+rVV10 to about 0.01 eV (1 to 2%). So did a 2×2×2 mesh, but for In₂O₃ and silicon's Si–Si, where it was 0.05 to 0.08 eV higher (3 to 13%). The search can miss the molecule's lowest pose near a bond, which leaves a barrier too low. The rest is by the learned potential. In a cell twice as wide, tops moved by 0.05 eV on average (3%) and products by 0.08 eV (13%), mostly down. The choice of random bonds leaves a typical value unsure by about 0.2 eV (11% of a top, and 27% of an energy of reaction), and a lowest value depends on these cells' few most strained bonds. In eight cases of silicon's compounds with no metal, a search with twice the effort moved no lowest or median top or energy of reaction by over 0.07 eV (7% of their mean size).", "definitions": "The molecule H–Y splits across one of the film's bonds M–X, to give M–Y and X–H. Here M is Te, X is O, and Y is the molecule's O. Energies over the free gas include the strain of making room in a cell of fixed volume, which a surface would spare, and which can outweigh the bonds' own energies in a dense film or for a large molecule. The molecule reacts alone, inside the film. A second molecule, a surface, a charge or a radical can lower the barrier greatly. Other reactions, as where H goes to an atom that isn't bonded to M, weren't searched, and may be easier or end lower. These products too may lie lower once they have moved further apart. The top is the path's highest saddle, and the barrier counts from the lowest minimum found before it, which is usually the intact molecule near the bond or bound to M. Its way through the film to that minimum isn't included, and may be the slower step. The potential also proposed other forms of the molecule and of the products near the path's two ends, and the ways between those and the path weren't followed. The energy of reaction is that of the products' lowest form found. Where the film relaxed lower once the gas was taken away, energies count from that. Rates are for one bond, by harmonic transition-state theory, with no tunnelling or back reaction. Only the molecule, M, X and X's own H vibrate, none more softly than 60 cm⁻¹. A prefactor goes with the barrier as given, and so holds the zero-point term. The rate at 1 bar is the rate once there times the chance that a molecule is there, in equilibrium with an ideal gas, and free energies have each gas at 1 bar. The film needn't last at these temperatures.", "search": "The cells have 261 such bonds. The potential searched 16 at random, and 16 more whose tops or products were their cell's lowest in a quicker look at the rest. At the random ones it found a saddle at 8, other bonds reacting too or instead at 5, products that didn't last at 2 and no path at 1. Those counts aren't DFT's. At each bond with a barrier the potential then tried eight more poses of the intact molecule, and any in which the film had moved far or settled was passed over. DFT relaxed the lowest if it looked likely to add at least 0.08 eV and a tenth to the barrier, beyond any lasting change of the film at the path's start. ", "summary_eV": {"the lowest top over the free gas": {"r²SCAN+rVV10": 0.05, "r²SCAN": 0.29, "rev-vdW-DF2": 0.03, "PBE0-D3(BJ)": 0.07, "note": "Of the 6 bonds studied, the molecule splits at another bond first at 1. The path's own end is only 0.18 eV under its top, so the way on to the products' lowest form may pass higher."}, "the barrier at the bond with the lowest top": {"r²SCAN+rVV10": 0.66, "r²SCAN": 0.66, "rev-vdW-DF2": 0.46, "PBE0-D3(BJ)": 0.67, "note": "Of the 6 bonds studied, the molecule splits at another bond first at 1. The path's own end is only 0.18 eV under its top, so the way on to the products' lowest form may pass higher."}, "the lowest energy of reaction": {"r²SCAN+rVV10": -0.68, "r²SCAN": -0.44, "rev-vdW-DF2": -0.47, "PBE0-D3(BJ)": -0.67, "note": "M and X stay bonded."}, "a typical top over the free gas": {"r²SCAN+rVV10": 1.06, "r²SCAN": 1.3, "rev-vdW-DF2": 1.12, "PBE0-D3(BJ)": 1.13, "note": "It's over 3 bonds. The potential found a path of this reaction's own at only 8 of 16 random bonds. M and X stay bonded at 1 of them."}, "a typical barrier": {"r²SCAN+rVV10": 1.35, "r²SCAN": 1.35, "rev-vdW-DF2": 1.3, "PBE0-D3(BJ)": 1.42, "note": "It's over 3 bonds. The potential found a path of this reaction's own at only 8 of 16 random bonds. M and X stay bonded at 1 of them."}, "a typical energy of reaction": {"r²SCAN+rVV10": 0.15, "r²SCAN": 0.39, "rev-vdW-DF2": 0.27, "PBE0-D3(BJ)": 0.18, "note": "It's over 3 bonds. The potential found a path of this reaction's own at only 8 of 16 random bonds. M and X stay bonded at 1 of them."}}, "methods_agree_on": {"the sign of the lowest energy of reaction": true, "the sign of a typical energy of reaction": true, "the order of the bonds' tops": false, "the order of their energies of reaction": false}, "bonds": [{"cell": 1, "atoms_M_and_X": [70, 43], "chosen_for": "a low top", "outcome": "The path has one saddle. The barrier counts from another minimum of the molecule's, which lies 0.24 eV under the path's start.", "over_the_free_gas_and_the_bare_film_eV": {"before the top": {"r²SCAN+rVV10": -0.8, "r²SCAN": -0.55, "rev-vdW-DF2": -0.77, "PBE0-D3(BJ)": -0.76}, "top": {"r²SCAN+rVV10": 0.06, "r²SCAN": 0.31, "rev-vdW-DF2": 0.07, "PBE0-D3(BJ)": 0.14}, "products": {"r²SCAN+rVV10": -0.02, "r²SCAN": 0.23, "rev-vdW-DF2": -0.03, "PBE0-D3(BJ)": 0.06}}, "barrier_eV": {"r²SCAN+rVV10": 0.86, "r²SCAN": 0.86, "rev-vdW-DF2": 0.83, "PBE0-D3(BJ)": 0.9}, "r²SCAN+rVV10": {"zero-point_energies_to_add_eV": {"before the top": 0.11, "top": -0.01, "products": 0.08}, "top's_imaginary_wavenumber_with_the_rest_of_the_film_held_per_cm": 362, "bare_film": {"M's_neighbours_Å": "O 1.83, O 1.97, O 2.11, O 2.16", "X's_neighbours_Å": "Te 1.92, Te 2.11", "angles_at_X_from_M_degrees": [125], "distances_Å": {"M–X": 2.11}, "Bader_charges": {"M": 2.29, "X": -1.2}, "gap_at_Γ_eV": {"r²SCAN+rVV10": 3.0, "PBE0-D3(BJ)": 4.59}}, "before the top": {"distances_Å": {"M–X": 2.18, "M–Y": 4.13, "Y–H": 0.98, "X–H": 1.68}, "Bader_charges": {"M": 2.31, "X": -1.22, "Y": -1.3, "H": 0.64}, "Y's_neighbours_Å": "H 0.98, H 0.98", "gap_at_Γ_eV": {"r²SCAN+rVV10": 3.04, "PBE0-D3(BJ)": 4.64}}, "top": {"distances_Å": {"M–X": 3.27, "M–Y": 2.31, "Y–H": 1.31, "X–H": 1.13}, "Bader_charges": {"M": 2.32, "X": -1.24, "Y": -1.26, "H": 0.65}, "other_bonds_changed": {"made": {"O–Te": 1}}, "gap_at_Γ_eV": {"r²SCAN+rVV10": 2.84, "PBE0-D3(BJ)": 4.4}}, "products": {"distances_Å": {"M–X": 3.4, "M–Y": 2.21, "Y–H": 1.71, "X–H": 1.0}, "Bader_charges": {"M": 2.32, "X": -1.25, "Y": -1.27, "H": 0.66}, "Y's_neighbours_Å": "H 0.98, Te 2.21", "other_bonds_changed": {"made": {"O–Te": 1}}, "gap_at_Γ_eV": {"r²SCAN+rVV10": 2.69, "PBE0-D3(BJ)": 4.25}}, "atoms_about_M_at_the_top_Å": "Te(M) 0.00 0.00 0.00; O -1.73 0.78 0.06; O -0.20 -1.19 1.48; O -0.72 -1.57 -0.97; O(Y) 1.93 -1.06 -0.69; H(H) 1.70 -0.61 -1.89; O 1.08 0.80 2.29; H 1.75 -2.02 -0.70; O(X) 1.48 -0.16 -2.91; O 2.60 -1.47 2.10; O -1.24 -0.10 -3.53; Te 0.36 1.26 -3.53; Te 3.98 -1.10 0.89; Te 3.27 1.93 -2.06; O 2.09 2.42 -3.49; O 3.76 -3.06 0.32; O 4.19 -2.10 -2.18; O 0.69 0.89 -5.32", "rates": {"25 °C": {"log10_prefactor_per_s": 14.5, "log10_rate_once_there_per_s": 0.0, "log10_rate_at_1_bar_per_s": 0.0, "its_range_over_the_methods": [-0.8, 0.4], "free_energy_of_reaction_eV": 0.51}, "400 °C": {"log10_prefactor_per_s": 13.4, "log10_rate_once_there_per_s": 7.0, "log10_rate_at_1_bar_per_s": 4.4, "its_range_over_the_methods": [2.5, 4.4], "free_energy_of_reaction_eV": 1.12}, "900 °C": {"log10_prefactor_per_s": 13.1, "log10_rate_once_there_per_s": 9.4, "log10_rate_at_1_bar_per_s": 4.7, "its_range_over_the_methods": [3.6, 4.7], "free_energy_of_reaction_eV": 1.89}}}}, {"cell": 1, "atoms_M_and_X": [90, 33], "chosen_for": "being typical", "outcome": "The path has one saddle.", "over_the_free_gas_and_the_bare_film_eV": {"before the top": {"r²SCAN+rVV10": -0.43, "r²SCAN": -0.19, "rev-vdW-DF2": -0.32, "PBE0-D3(BJ)": -0.41}, "top": {"r²SCAN+rVV10": 1.26, "r²SCAN": 1.51, "rev-vdW-DF2": 1.1, "PBE0-D3(BJ)": 1.31}, "products": {"r²SCAN+rVV10": 0.18, "r²SCAN": 0.43, "rev-vdW-DF2": 0.23, "PBE0-D3(BJ)": 0.22}}, "barrier_eV": {"r²SCAN+rVV10": 1.69, "r²SCAN": 1.7, "rev-vdW-DF2": 1.42, "PBE0-D3(BJ)": 1.72}, "r²SCAN+rVV10": {"zero-point_energies_to_add_eV": {"before the top": 0.11, "top": 0.08, "products": 0.12}, "top's_imaginary_wavenumber_with_the_rest_of_the_film_held_per_cm": 145, "bare_film": {"M's_neighbours_Å": "O 1.86, O 1.89, O 2.11, O 2.12", "X's_neighbours_Å": "Te 1.86, Te 2.11", "angles_at_X_from_M_degrees": [156], "distances_Å": {"M–X": 1.86}, "Bader_charges": {"M": 2.36, "X": -1.21}, "gap_at_Γ_eV": {"r²SCAN+rVV10": 3.0, "PBE0-D3(BJ)": 4.59}}, "before the top": {"distances_Å": {"M–X": 1.87, "M–Y": 3.66, "Y–H": 0.99, "X–H": 1.68}, "Bader_charges": {"M": 2.36, "X": -1.22, "Y": -1.34, "H": 0.65}, "Y's_neighbours_Å": "H 0.99, H 1.00", "gap_at_Γ_eV": {"r²SCAN+rVV10": 2.99, "PBE0-D3(BJ)": 4.58}}, "top": {"distances_Å": {"M–X": 2.01, "M–Y": 2.36, "Y–H": 1.58, "X–H": 1.0}, "Bader_charges": {"M": 2.38, "X": -1.23, "Y": -1.28, "H": 0.64}, "other_bonds_changed": {"made": {"O–Te": 1}, "parted": {"O–Te": 1}}, "gap_at_Γ_eV": {"r²SCAN+rVV10": 2.86, "PBE0-D3(BJ)": 4.42}}, "products": {"distances_Å": {"M–X": 2.43, "M–Y": 1.95, "Y–H": 2.91, "X–H": 0.99}, "Bader_charges": {"M": 2.4, "X": -1.26, "Y": -1.24, "H": 0.63}, "Y's_neighbours_Å": "H 1.00, Te 1.95", "gap_at_Γ_eV": {"r²SCAN+rVV10": 2.85, "PBE0-D3(BJ)": 4.44}}, "atoms_about_M_at_the_top_Å": "Te(M) 0.00 0.00 0.00; O -0.36 -1.32 1.41; O(X) -0.94 1.78 0.05; O -0.82 -1.04 -1.56; O 1.19 0.85 1.63; H(H) -1.80 1.35 0.33; O(Y) -2.31 -0.13 0.48; O 0.79 1.34 -2.26; H -2.77 -0.09 -0.40; Te -2.17 -2.23 1.76; O -3.33 0.23 -1.96; Te -1.67 1.81 3.15; Te -2.14 3.91 -0.23; O -1.00 4.20 -1.65; O -3.62 2.13 2.36", "rates": {"25 °C": {"log10_prefactor_per_s": 13.1, "log10_rate_once_there_per_s": -15.6, "log10_rate_at_1_bar_per_s": -17.7, "its_range_over_the_methods": [-21.8, -14.9], "free_energy_of_reaction_eV": 0.77}, "400 °C": {"log10_prefactor_per_s": 13.0, "log10_rate_once_there_per_s": 0.3, "log10_rate_at_1_bar_per_s": -5.4, "its_range_over_the_methods": [-7.2, -4.1], "free_energy_of_reaction_eV": 1.43}, "900 °C": {"log10_prefactor_per_s": 13.0, "log10_rate_once_there_per_s": 5.7, "log10_rate_at_1_bar_per_s": -1.0, "its_range_over_the_methods": [-2.1, -0.3], "free_energy_of_reaction_eV": 2.27}}}}, {"cell": 1, "atoms_M_and_X": [96, 18], "chosen_for": "a low top", "no_result": "r²SCAN+rVV10 gave no result here. Other bonds reacted."}, {"cell": 2, "atoms_M_and_X": [73, 65], "chosen_for": "low products", "outcome": "By DFT, the molecule splits at another bond first, so only these products are given, as DFT relaxed them from the potential's. M and X stay bonded in the products.", "over_the_free_gas_and_the_bare_film_eV": {"products": {"r²SCAN+rVV10": -0.68, "r²SCAN": -0.44, "rev-vdW-DF2": -0.47, "PBE0-D3(BJ)": -0.67}}, "r²SCAN+rVV10": {"zero-point_energies_to_add_eV": {"products": 0.11}, "bare_film": {"M's_neighbours_Å": "O 1.88, O 1.90, O 1.93", "X's_neighbours_Å": "Te 1.88, Te 2.21", "angles_at_X_from_M_degrees": [129], "distances_Å": {"M–X": 1.88}, "Bader_charges": {"M": 2.35, "X": -1.15}, "gap_at_Γ_eV": {"r²SCAN+rVV10": 3.04, "PBE0-D3(BJ)": 4.68}}, "products": {"distances_Å": {"M–X": 2.0, "M–Y": 1.98, "Y–H": 2.31, "X–H": 0.98}, "Bader_charges": {"M": 2.41, "X": -1.22, "Y": -1.26, "H": 0.65}, "Y's_neighbours_Å": "H 1.02, Te 1.98", "gap_at_Γ_eV": {"r²SCAN+rVV10": 2.84, "PBE0-D3(BJ)": 4.49}}, "atoms_about_M_in_the_products_Å": "Te(M) 0.00 0.00 0.00; O -1.63 0.62 0.76; O(Y) 0.36 -0.23 1.93; O(X) 1.27 1.52 0.24; O -0.52 1.46 -1.47; H(H) 1.40 1.70 1.20; H 1.36 -0.32 2.09; O -0.63 -2.69 0.39; O 2.11 -0.30 -2.05; O -0.88 3.16 0.92; O 2.82 -0.12 2.34; O 1.78 2.57 2.85; Te 1.75 3.72 -0.99; Te -0.06 2.57 3.47; Te 4.12 1.32 0.00; Te -0.59 -0.74 4.28; O 0.38 0.89 4.50; O 3.40 3.32 -0.20", "rates": {"25 °C": {"free_energy_of_reaction_eV": -0.13}, "400 °C": {"free_energy_of_reaction_eV": 0.5}, "900 °C": {"free_energy_of_reaction_eV": 1.3}}}}, {"cell": 2, "atoms_M_and_X": [82, 55], "chosen_for": "being typical", "outcome": "The path has one saddle. The barrier counts from another minimum of the molecule's, which lies 0.29 eV under the path's start. That minimum was found close by in another search, which may not be among these runs. M and X stay bonded in the products.", "over_the_free_gas_and_the_bare_film_eV": {"before the top": {"r²SCAN+rVV10": -0.23, "r²SCAN": 0.01, "rev-vdW-DF2": -0.12, "PBE0-D3(BJ)": -0.24}, "top": {"r²SCAN+rVV10": 0.87, "r²SCAN": 1.1, "rev-vdW-DF2": 1.04, "PBE0-D3(BJ)": 0.95}, "products": {"r²SCAN+rVV10": 0.37, "r²SCAN": 0.6, "rev-vdW-DF2": 0.53, "PBE0-D3(BJ)": 0.38}}, "barrier_eV": {"r²SCAN+rVV10": 1.1, "r²SCAN": 1.09, "rev-vdW-DF2": 1.15, "PBE0-D3(BJ)": 1.19}, "r²SCAN+rVV10": {"zero-point_energies_to_add_eV": {"before the top": 0.1, "top": -0.02, "products": 0.1}, "top's_imaginary_wavenumber_with_the_rest_of_the_film_held_per_cm": 714, "bare_film": {"M's_neighbours_Å": "O 1.90, O 1.94, O 2.02, O 2.11", "X's_neighbours_Å": "Te 2.02, Te 2.02", "angles_at_X_from_M_degrees": [119], "distances_Å": {"M–X": 2.02}, "Bader_charges": {"M": 2.35, "X": -1.22}, "gap_at_Γ_eV": {"r²SCAN+rVV10": 3.04, "PBE0-D3(BJ)": 4.68}}, "before the top": {"distances_Å": {"M–X": 2.05, "M–Y": 4.4, "Y–H": 1.02, "X–H": 3.41}, "Bader_charges": {"M": 2.35, "X": -1.22, "Y": -1.31, "H": 0.66}, "Y's_neighbours_Å": "H 1.01, H 1.02", "other_bonds_changed": {"made": {"Te–O(Y)": 1}}, "gap_at_Γ_eV": {"r²SCAN+rVV10": 2.97, "PBE0-D3(BJ)": 4.61}}, "top": {"distances_Å": {"M–X": 2.18, "M–Y": 2.2, "Y–H": 1.28, "X–H": 1.14}, "Bader_charges": {"M": 2.36, "X": -1.24, "Y": -1.3, "H": 0.63}, "gap_at_Γ_eV": {"r²SCAN+rVV10": 3.07, "PBE0-D3(BJ)": 4.72}}, "products": {"distances_Å": {"M–X": 2.25, "M–Y": 1.94, "Y–H": 3.2, "X–H": 1.0}, "Bader_charges": {"M": 2.36, "X": -1.28, "Y": -1.24, "H": 0.66}, "Y's_neighbours_Å": "H 1.01, Te 1.94", "gap_at_Γ_eV": {"r²SCAN+rVV10": 3.1, "PBE0-D3(BJ)": 4.73}}, "atoms_about_M_at_the_top_Å": "Te(M) 0.00 0.00 0.00; O 0.47 -0.57 1.76; O 1.95 -0.52 -0.38; O -0.28 -2.04 -0.22; O(X) 0.78 1.94 0.59; O(Y) -1.33 1.31 1.16; H(H) -0.32 2.04 0.86; O -2.53 -0.85 -0.66; H -2.33 1.20 0.96; O 0.68 1.81 -2.10; Te 1.50 2.04 2.62; Te 1.89 3.07 -1.26; O 3.20 1.53 1.87; O -3.78 1.08 0.94; Te -1.54 3.69 -1.10; O 0.53 4.32 -0.96; O -1.62 4.31 0.72; O 1.87 3.79 2.20; O -1.80 3.16 3.39", "rates": {"25 °C": {"log10_prefactor_per_s": 15.0, "log10_rate_once_there_per_s": -3.6, "log10_rate_at_1_bar_per_s": -9.2, "its_range_over_the_methods": [-13.1, -9.2], "free_energy_of_reaction_eV": 0.9}, "400 °C": {"log10_prefactor_per_s": 14.0, "log10_rate_once_there_per_s": 5.8, "log10_rate_at_1_bar_per_s": -1.5, "its_range_over_the_methods": [-3.3, -1.5], "free_energy_of_reaction_eV": 1.53}, "900 °C": {"log10_prefactor_per_s": 13.8, "log10_rate_once_there_per_s": 9.1, "log10_rate_at_1_bar_per_s": 1.2, "its_range_over_the_methods": [0.2, 1.2], "free_energy_of_reaction_eV": 2.32}}}}, {"cell": 2, "atoms_M_and_X": [92, 37], "chosen_for": "a low top", "outcome": "The path has one saddle. The molecule rests on another atom than M, and the barrier includes its move from there, where it may split more easily. The products' lowest form is 0.39 eV under the path's own end.", "over_the_free_gas_and_the_bare_film_eV": {"before the top": {"r²SCAN+rVV10": -0.61, "r²SCAN": -0.37, "rev-vdW-DF2": -0.43, "PBE0-D3(BJ)": -0.6}, "top": {"r²SCAN+rVV10": 0.05, "r²SCAN": 0.29, "rev-vdW-DF2": 0.03, "PBE0-D3(BJ)": 0.07}, "products": {"r²SCAN+rVV10": -0.56, "r²SCAN": -0.32, "rev-vdW-DF2": -0.4, "PBE0-D3(BJ)": -0.58}}, "barrier_eV": {"r²SCAN+rVV10": 0.66, "r²SCAN": 0.66, "rev-vdW-DF2": 0.46, "PBE0-D3(BJ)": 0.67}, "r²SCAN+rVV10": {"zero-point_energies_to_add_eV": {"before the top": 0.09, "top": 0.0, "products": 0.11}, "top's_imaginary_wavenumber_with_the_rest_of_the_film_held_per_cm": 142, "bare_film": {"M's_neighbours_Å": "O 1.87, O 1.95, O 2.13, O 2.16", "X's_neighbours_Å": "Te 1.90, Te 2.13", "angles_at_X_from_M_degrees": [112], "distances_Å": {"M–X": 2.13}, "Bader_charges": {"M": 2.31, "X": -1.16}, "gap_at_Γ_eV": {"r²SCAN+rVV10": 3.04, "PBE0-D3(BJ)": 4.68}}, "before the top": {"distances_Å": {"M–X": 2.44, "M–Y": 3.43, "Y–H": 1.01, "X–H": 1.66}, "Bader_charges": {"M": 2.34, "X": -1.18, "Y": -1.28, "H": 0.65}, "Y's_neighbours_Å": "H 1.01, H 1.04, Te 2.32", "other_bonds_changed": {"made": {"Te–O(Y)": 1}}, "gap_at_Γ_eV": {"r²SCAN+rVV10": 2.98, "PBE0-D3(BJ)": 4.59}}, "top": {"distances_Å": {"M–X": 3.1, "M–Y": 2.42, "Y–H": 1.16, "X–H": 1.26}, "Bader_charges": {"M": 2.3, "X": -1.2, "Y": -1.25, "H": 0.65}, "gap_at_Γ_eV": {"r²SCAN+rVV10": 3.04, "PBE0-D3(BJ)": 4.69}}, "products": {"distances_Å": {"M–X": 2.87, "M–Y": 1.95, "Y–H": 3.5, "X–H": 0.98}, "Bader_charges": {"M": 2.39, "X": -1.21, "Y": -1.2, "H": 0.64}, "Y's_neighbours_Å": "H 0.98, Te 1.95", "gap_at_Γ_eV": {"r²SCAN+rVV10": 2.85, "PBE0-D3(BJ)": 4.47}}, "atoms_about_M_at_the_top_Å": "Te(M) 0.00 0.00 0.00; O 1.49 0.58 -1.00; O 0.17 0.82 1.75; O -0.81 1.77 -0.41; O(Y) 1.97 -1.09 0.88; H 2.38 -0.63 0.12; H(H) 1.49 -2.11 0.64; O -2.70 0.10 0.03; O -1.44 -1.62 1.84; O(X) 0.65 -3.01 0.36; Te -0.62 -3.27 1.75; O 0.95 -2.60 2.96; O -1.82 -3.76 0.01; Te 4.07 -1.07 2.51; O 2.96 -4.55 0.56; Te 1.56 -5.40 -0.38", "rates": {"25 °C": {"log10_prefactor_per_s": 14.1, "log10_rate_once_there_per_s": 2.9, "log10_rate_at_1_bar_per_s": 2.9, "its_range_over_the_methods": [0.0, 4.5], "free_energy_of_reaction_eV": -0.02}, "400 °C": {"log10_prefactor_per_s": 13.5, "log10_rate_once_there_per_s": 8.6, "log10_rate_at_1_bar_per_s": 4.3, "its_range_over_the_methods": [2.5, 4.5], "free_energy_of_reaction_eV": 0.58}, "900 °C": {"log10_prefactor_per_s": 13.4, "log10_rate_once_there_per_s": 10.6, "log10_rate_at_1_bar_per_s": 4.5, "its_range_over_the_methods": [3.5, 4.6], "free_energy_of_reaction_eV": 1.33}}}, "doubts": ["Some of these results are doubtful; see the notes after them."], "notes_on_the_results": {"doubts": ["The path's own end is only 0.18 eV under its top, so the way on to the products' lowest form may pass higher."]}}, {"cell": 2, "atoms_M_and_X": [97, 53], "chosen_for": "being typical", "outcome": "The path has one saddle.", "over_the_free_gas_and_the_bare_film_eV": {"before the top": {"r²SCAN+rVV10": -0.23, "r²SCAN": 0.01, "rev-vdW-DF2": -0.12, "PBE0-D3(BJ)": -0.24}, "top": {"r²SCAN+rVV10": 1.03, "r²SCAN": 1.28, "rev-vdW-DF2": 1.22, "PBE0-D3(BJ)": 1.12}, "products": {"r²SCAN+rVV10": -0.09, "r²SCAN": 0.14, "rev-vdW-DF2": 0.05, "PBE0-D3(BJ)": -0.05}}, "barrier_eV": {"r²SCAN+rVV10": 1.26, "r²SCAN": 1.27, "rev-vdW-DF2": 1.33, "PBE0-D3(BJ)": 1.36}, "r²SCAN+rVV10": {"zero-point_energies_to_add_eV": {"before the top": 0.1, "top": 0.01, "products": 0.07}, "top's_imaginary_wavenumber_with_the_rest_of_the_film_held_per_cm": 520, "bare_film": {"M's_neighbours_Å": "O 1.89, O 1.90, O 2.12, O 2.13", "X's_neighbours_Å": "Te 1.87, Te 2.13", "angles_at_X_from_M_degrees": [132], "distances_Å": {"M–X": 2.13}, "Bader_charges": {"M": 2.35, "X": -1.17}, "gap_at_Γ_eV": {"r²SCAN+rVV10": 3.04, "PBE0-D3(BJ)": 4.68}}, "before the top": {"distances_Å": {"M–X": 2.16, "M–Y": 2.66, "Y–H": 1.02, "X–H": 4.11}, "Bader_charges": {"M": 2.36, "X": -1.17, "Y": -1.31, "H": 0.66}, "Y's_neighbours_Å": "H 1.01, H 1.02", "other_bonds_changed": {"made": {"Te–O(Y)": 1}}, "gap_at_Γ_eV": {"r²SCAN+rVV10": 2.97, "PBE0-D3(BJ)": 4.61}}, "top": {"distances_Å": {"M–X": 2.75, "M–Y": 2.11, "Y–H": 1.24, "X–H": 1.19}, "Bader_charges": {"M": 2.37, "X": -1.18, "Y": -1.25, "H": 0.64}, "gap_at_Γ_eV": {"r²SCAN+rVV10": 2.96, "PBE0-D3(BJ)": 4.62}}, "products": {"distances_Å": {"M–X": 3.0, "M–Y": 2.05, "Y–H": 3.49, "X–H": 1.03}, "Bader_charges": {"M": 2.37, "X": -1.22, "Y": -1.27, "H": 0.65}, "Y's_neighbours_Å": "H 1.03, Te 2.05, Te 2.14", "other_bonds_changed": {"made": {"O–Te(M)": 1, "Te–O(Y)": 1}}, "gap_at_Γ_eV": {"r²SCAN+rVV10": 2.87, "PBE0-D3(BJ)": 4.51}}, "atoms_about_M_at_the_top_Å": "Te(M) 0.00 0.00 0.00; O -1.15 0.36 1.50; O 1.08 -0.81 1.45; O 0.59 1.94 0.12; O(Y) -1.67 -1.26 -0.26; H(H) -2.29 -0.21 -0.52; O 0.90 -2.24 -0.95; H -1.71 -1.75 -1.12; O(X) -2.44 0.92 -0.87; O -1.39 1.51 -3.46; O -2.90 -2.17 -2.36; Te -3.95 0.99 -1.96; O -4.42 -0.81 -0.74; O -3.32 -3.24 0.14; O -3.48 2.89 -2.51; O -5.03 1.83 -0.65", "rates": {"25 °C": {"log10_prefactor_per_s": 14.2, "log10_rate_once_there_per_s": -7.1, "log10_rate_at_1_bar_per_s": -12.7, "its_range_over_the_methods": [-16.8, -12.7], "free_energy_of_reaction_eV": 0.43}, "400 °C": {"log10_prefactor_per_s": 13.6, "log10_rate_once_there_per_s": 4.1, "log10_rate_at_1_bar_per_s": -3.2, "its_range_over_the_methods": [-5.0, -3.2], "free_energy_of_reaction_eV": 1.09}, "900 °C": {"log10_prefactor_per_s": 13.4, "log10_rate_once_there_per_s": 8.0, "log10_rate_at_1_bar_per_s": 0.2, "its_range_over_the_methods": [-0.8, 0.2], "free_energy_of_reaction_eV": 1.94}}}}, {"cell": 2, "atoms_M_and_X": [100, 58], "chosen_for": "being typical", "no_result": "r²SCAN+rVV10 gave no result here. The search hadn't ended after 203 DFT calculations."}], "run_times": ["a relaxation of the film alone, in VASP, with no result: 1,898 s on 16 vCPUs (AMD EPYC).", "r²SCAN+rVV10 relaxation of the film alone, in VASP, 2 runs (102 atoms): 728 to 1,077 s each on 16 vCPUs (AMD EPYC).", "a search for the reaction's paths with the learned potential PET-MAD and D3(BJ), 2 runs (105 atoms): 4,876 to 5,095 s each on 8 vCPUs (Intel Xeon).", "r²SCAN+rVV10 search for the saddle and its two sides, in VASP, with the learned potential PET-MAD choosing the steps, 8 runs (105 atoms): 2,182 to 28,977 s each on 16 vCPUs (AMD EPYC).", "r²SCAN+rVV10 relaxation of the products, in VASP, with the learned potential PET-MAD choosing the steps, 8 runs (105 atoms): 445 to 1,707 s each on 16 vCPUs (AMD EPYC, Intel Xeon).", "r²SCAN+rVV10 relaxation of the film once the gas is taken out, in VASP, with the learned potential PET-MAD choosing the steps, 6 runs (102 atoms): 344 to 942 s each on 16 vCPUs (AMD EPYC, Intel Xeon).", "a search for the molecule's other poses with the learned potential PET-MAD and D3(BJ), 5 runs (105 atoms): 87 to 122 s each on 4 vCPUs (AMD EPYC, Intel Xeon).", "single points in r²SCAN+rVV10, then rev-vdW-DF2, then r²SCAN, then PBE0-D3(BJ), in VASP, 18 runs (3 to 105 atoms): 158 to 3,594 s each on 16 vCPUs (AMD EPYC, Intel Xeon).", "r²SCAN+rVV10 vibrations of the reacting atoms, by finite differences, in VASP, 22 runs (102 to 105 atoms): 678 to 3,083 s each on 16 vCPUs (AMD EPYC, Intel Xeon).", "r²SCAN+rVV10 single points with no spin, opposed spins and as a triplet, in VASP, 11 runs (105 atoms): 1,149 to 2,718 s each on 16 vCPUs (AMD EPYC, Intel Xeon).", "r²SCAN+rVV10 relaxation of the intact molecule, in VASP, with the learned potential PET-MAD choosing the steps (105 atoms): 362 s on 16 vCPUs (AMD EPYC).", "r²SCAN+rVV10 relaxation and vibrations of the free gas, in VASP (3 atoms): 507 s on 16 vCPUs (Intel Xeon)."]}